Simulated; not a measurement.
{"formula": "Tl2NpPuS4", "space_group": "P2/m", "property": "Bader charges", "method": {"name": "r²SCAN+rVV10, with Bader's analysis of the density", "program": "our DFT code", "known_error": "In our tests on over 100 crystals, our DFT code's and VASP's mean charges of an element differed by 0.01 e in the median, and by about 0.3 e at most, in perchlorates, where our DFT code's match a calculation with all the electrons."}, "notes": ["A Bader charge is not an oxidation state: in a salt it's usually smaller, and in an alloy it also counts how the atoms share the space.", "Our own script averages the atoms' charges, and gives any maximum of the density on a bond between two like atoms of a non-metal or metalloid to those atoms.", "The values leave out spin–orbit coupling.", "The remaining notes are on the crystal's structure and ground state.", "A partly filled 5f shell has several states in r²SCAN, and a calculation can end in one that is up to 0.1 eV per atom above the lowest, with another gap and another ranking of the magnetic orders.", "The ground state's moments on neptunium and plutonium are the spins alone, without the orbital moments that spin–orbit coupling brings. The real moments on neptunium and plutonium, and their order, may be quite different, or they may vanish.", "r²SCAN puts the filled 5f levels of neptunium and plutonium too high and the empty ones too low, so the real gap may be much wider than r²SCAN's.", "The ground state's two gaps alone don't show whether spin–orbit coupling has inverted the bands.", "With spin–orbit coupling a gap in r²SCAN+rVV10 is usually too narrow, unless the bands are inverted, so it needn't be nearer the real one than the gap without.", "r²SCAN+rVV10 can choose the wrong magnetic order, or give one to a crystal that really has none."], "caution": "The crystal's structure or ground state is in some doubt; see the notes after the results.", "structure": {"cell": {"a": 7.09, "b": 4.128, "c": 7.763, "beta": 107.96}, "sites": [["Tl", "1a", 0, 0, 0], ["Tl", "1e", 0.5, 0.5, 0], ["Np", "1f", 0, 0.5, 0.5], ["Pu", "1g", 0.5, 0, 0.5], ["S", "2m", 0.2349, 0, 0.7027], ["S", "2n", 0.2656, 0.5, 0.298]], "relaxed_in": "r²SCAN+rVV10", "starting_structure": "a calculated one from the Alexandria database"}, "values": {"mean_charges_e": {"Tl": 0.59, "Np": 1.88, "Pu": 1.79, "S": -1.21}, "mean_basin_volumes_Å3": {"Tl": 30.4, "Np": 20.9, "Pu": 20.6, "S": 28.5}}, "ground_state": {"method": "r²SCAN+rVV10", "program": "our DFT code", "energy_above_hull_meV_per_atom": 0, "magnetic_order": "antiferromagnetic", "kind_of_order_is_decided_in_this_method": false}, "notes_on_the_results": {"notes": ["The remaining notes are on the crystal's structure and ground state.", "The magnetic order is undecided, since the lowest states are too close to rank with confidence."]}, "run_times": {"this_property": ["Our DFT code, r²SCAN+rVV10 single point with Bader charges (16 atoms, 100 k-points, spin-polarised): 7.1 min on 16 vCPUs (AMD EPYC)."]}}